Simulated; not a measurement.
{"formula": "Sr4GaSn3", "space_group": "Pmm2", "property": "electric field gradients and quadrupole couplings", "method": {"name": "r²SCAN", "program": "dft", "known_error": "In our tests on 74 crystals, 83 quadrupole couplings of various elements lay typically 10% from the measured ones, and within 25% four times in five, though small ones can be far off."}, "notes": ["The gradients are for atoms at rest. Vzz is the tensor's principal value of largest size. A coupling is the size of eQVzz/h, for the isotope's tabulated quadrupole moment Q (Stone, IAEA, INDC(NDS)-0833, 2021). A site's number counts its element's sites in the structure's order.", "Spin–orbit coupling is left out, which can move the gradients at and beside Sn. In our tests it moved some heavy elements' by next to nothing, and Bi's in Bi₂Se₃ by over half."], "caution": "Some of these results are doubtful; see the notes after them.", "values": {"sites": {"Sr1": {"Vzz_1e21_V_per_m2": 1.52, "asymmetry": 0.38, "isotope": "87Sr", "quadrupole_coupling_size_MHz": 11.2, "highest_NQR_line_MHz": 1.84}, "Sr2": {"Vzz_1e21_V_per_m2": 2.36, "asymmetry": 0.54, "isotope": "87Sr", "quadrupole_coupling_size_MHz": 17.4, "highest_NQR_line_MHz": 2.82}, "Sr3": {"Vzz_1e21_V_per_m2": 1.61, "asymmetry": 0.75, "isotope": "87Sr", "quadrupole_coupling_size_MHz": 11.9, "highest_NQR_line_MHz": 1.89}, "Sr4": {"Vzz_1e21_V_per_m2": -2.42, "asymmetry": 0.1, "isotope": "87Sr", "quadrupole_coupling_size_MHz": 17.9, "highest_NQR_line_MHz": 2.98}, "Ga": {"Vzz_1e21_V_per_m2": 2.7, "asymmetry": 0.17, "Vzz_axis": "along a", "isotope": "69Ga", "quadrupole_coupling_size_MHz": 11.2, "highest_NQR_line_MHz": 5.62}, "Sn1": {"Vzz_1e21_V_per_m2": -19.0, "asymmetry": 0.54}, "Sn2": {"Vzz_1e21_V_per_m2": -8.74, "asymmetry": 0.9}, "Sn3": {"Vzz_1e21_V_per_m2": -18.8, "asymmetry": 0.58}}}, "structure": {"cell": {"a": 4.531, "b": 4.996, "c": 12.02}, "sites": [["Sr", "1a", 0, 0, 0], ["Sr", "1b", 0, 0.5, 0.4898], ["Sr", "1c", 0.5, 0, 0.7189], ["Sr", "1d", 0.5, 0.5, 0.2235], ["Ga", "1a", 0, 0, 0.2833], ["Sn", "1b", 0, 0.5, 0.7807], ["Sn", "1c", 0.5, 0, 0.4268], ["Sn", "1d", 0.5, 0.5, 0.9354]], "relaxed_in": "r²SCAN", "starting_structure": "a calculated one from the Materials Project"}, "ground_state": {"method": "r²SCAN", "program": "dft", "energy_above_hull_meV_per_atom": 15, "magnetic_order": "none"}, "notes_on_the_results": {"notes": ["By Löwdin's projections, Ga's p orbital along the axis of Vzz holds 0.66 electrons, and the two across it 0.86 each on average. These counts move charge from anions to cations, so they compare only between sites with like neighbours, and to about 0.03 electron. In our tests an imbalance of under 0.2 electron followed the gradient poorly.", "At Sr1, Sr2, Sr3, Sr4, Sn1, Sn2 and Sn3, a coarser mesh of k-points may change the gradient by up to a quarter, or by 0.04 × 10²¹ V/m² where it is small.", "Where the asymmetry is near 1, Vzz's sign and axis say little."]}, "run_times": {"this_property": ["r²SCAN single point with electric field gradients, 2 runs (8 atoms): 22 s (704 k-points) and 26 s (1,430 k-points) on 16 vCPUs (AMD EPYC).", "r²SCAN single point (8 atoms, 336 k-points): 45 s on 4 vCPUs (AMD EPYC).", "Together these used 16 vCPU-minutes."]}}